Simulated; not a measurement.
{"material": "amorphous SiO₂/largely crystalline HfO₂ with an oxide layer of 50% Gd and 50% Ti", "family": "dipole layers between amorphous silica and largely crystalline hafnia", "design": {"dopant": "Gd", "codopant": "Ti", "share": 50}, "added_cations_1e14_per_cm2": {"Gd": 3.63, "Ti": 3.63}, "method": "Learned potentials made this structure. NEP89 quenched the two films, and PET-MAD relaxed them, and then, with every mass set to 25 u, melted the middle of the stack at 5000 K, held it at 3200 K for 4.5 ps, cooled it to 1400 K in 9 ps and then to 100 K, and relaxed it. r²SCAN in VASP at 420 eV (PAW, Γ point, dipole correction) then relaxed it for up to 12 steps, towards 0.12 eV/Å. Atoms tagged 0 stayed where the potentials put them, and those tagged 2 moved as one body. A threshold shift is the vacuum step of a blank, which is the same stack with a layer of HfO₂, less this stack's. The learned potential is poor for open 4f shells, so it melted Y in place of Gd, and only the DFT relaxation tells the two apart. There Gd is trivalent, with its 4f electrons held in the core, so their levels are left out of the gap. Our DFT code has no PAW file of Eu, Gd or Yb with 4f in the core, so VASP calculated these cells. The undoped ones are our DFT code's.", "check_against_measurements": "This method missed its check: for six elements, differences between mean shifts were 0.32 V off, where 0.25 was allowed and predicting no change gives 0.44. That supports a large change's direction, and not its size. The other quantities are unchecked. Measured with Gd alone, in other stacks: about −0.35 V from a cap of unknown dose, though +0.11 V without the gate's silicon overlayer (Caraveo-Frescas et al., Applied Physics Letters, 2012). Measured with Ti alone, in other stacks: about +0.25 V for 1 nm of its oxide (Maeng et al., Applied Physics Letters 96, 082905, 2010).", "limits": "There is no silicon channel, gate metal or fixed charge, and the layer was put at the interface by hand. The potentials have no explicit long-range electrostatics. PET-MAD's energies favour large dipoles more than r²SCAN's do, so it probably exaggerates differences between layers. The slab's free faces can set its gap. The melt's height is fixed by an assumed volume for each oxide, which the added thickness mostly repeats.", "note": "This is one small glass. Its step scatters from glass to glass by 0.6 to 1.2 V, depending on the layer, so only the mean of many is a prediction. A state's shares are of its weight inside VASP's PAW spheres, and another division would give other shares.", "zero_of_the_shifts": "The blank only adds HfO₂ to HfO₂, which should shift nothing, yet its vacuum step lies 0.26 ± 0.05 V from that of the stack with no layer, for an unknown cause. So the zero of these shifts is unsure by about that much, and those from the blank were mostly more negative than the measured ones.", "threshold_shift_of_all_cells_V": {"mean": -0.309, "standard_error": 0.072, "cells": 126, "mean_from_the_stack_with_no_layer": -0.04}, "r2SCAN": {"vacuum_step_hafnia_less_silica_eV": 0.772, "slab_gap_eV": 3.162, "highest_filled_state_shares": {"O": 0.9, "Si": 0.0, "Hf": 0.08, "Ti": 0.01, "Gd": 0.01}, "lowest_empty_state_shares": {"O": 0.1, "Si": 0.0, "Hf": 0.02, "Ti": 0.83, "Gd": 0.04}, "threshold_shift_V": -2.474, "largest_force_left_eV_per_angstrom": 0.077, "dopants": {"Gd": {"effective_coordination_number": 5.44, "oxygen_bond_angstrom": 2.285, "share_of_its_oxygens_on_Si": 0.35, "share_of_its_oxygens_on_Hf": 0.7}, "Ti": {"effective_coordination_number": 4.23, "oxygen_bond_angstrom": 1.858, "share_of_its_oxygens_on_Si": 0.06, "share_of_its_oxygens_on_Hf": 0.81}}, "Si_O_Si_bridges": 42, "oxygens_on_one_Si": 11, "O_O_bonds": 0}, "structure_from_the_learned_potentials": {"cell_angstrom": [10.5, 10.5, 29.0], "elements": "O O O O O Si Si Si Si O Si Si O O O O O O O O Si Si O O Si Si O O O O Si O O Si Si O O Si O O Si Si Si Si O Si O O O O O O Si Si O O O Si O O O O O Si O O O O O Si O O Hf O Hf Hf Hf Hf O O O O O O O O O O O Hf O O O O O O O O O O O O O O Hf Hf Hf O O O O O Hf Hf Hf O O O O O Hf Hf Hf Hf Hf Hf O Hf O Hf Hf O O O O O Hf Hf O O Hf O O O O O Ti Ti Gd O O O O O Gd O O Ti O O Ti O Gd O O Gd", "tags": "0110100111100100111001010110001111000011111110111000011100000000001110012211112111212112212221211212122112122121212112121221222211221111212221121111111111111111111111", "positions_angstrom": [[1.5, 6.109, 8.564], [10.431, 1.813, 11.427], [0.521, 9.873, 11.344], [9.453, 1.032, 5.237], [10.234, 7.761, 12.685], [4.208, 8.184, 6.242], [9.647, 2.476, 6.032], [9.22, 6.531, 12.944], [0.695, 8.292, 11.517], [3.845, 9.402, 10.565], [7.726, 4.763, 9.447], [3.072, 6.487, 8.431], [7.533, 4.379, 7.934], [9.761, 5.293, 11.975], [8.498, 3.562, 5.619], [2.8, 2.696, 7.556], [2.158, 1.616, 9.83], [0.712, 3.84, 10.135], [4.911, 7.47, 12.037], [9.347, 2.106, 7.595], [7.524, 4.675, 6.347], [9.837, 4.459, 10.634], [7.769, 8.031, 7.676], [1.946, 3.067, 12.22], [6.704, 9.218, 7.706], [0.066, 6.722, 8.862], [8.507, 3.923, 15.996], [3.265, 4.152, 5.472], [8.193, 6.123, 5.963], [9.105, 8.671, 5.436], [1.296, 2.5, 10.885], [4.175, 2.027, 12.004], [9.114, 0.393, 9.728], [5.609, 1.415, 12.382], [9.963, 10.041, 5.749], [0.976, 9.902, 5.229], [5.645, 8.907, 6.521], [2.952, 1.328, 8.421], [5.935, 0.453, 11.058], [3.381, 2.759, 14.438], [8.183, 5.416, 15.351], [3.67, 7.852, 11.09], [9.752, 0.37, 11.209], [3.418, 3.2, 12.871], [9.418, 5.583, 9.381], [2.338, 2.895, 6.0], [8.643, 10.499, 12.331], [3.627, 6.747, 9.912], [6.601, 5.473, 10.235], [3.351, 7.867, 7.595], [0.69, 3.065, 5.868], [9.98, 10.101, 7.371], [4.397, 5.188, 6.11], [5.027, 10.265, 9.866], [5.961, 9.167, 9.141], [1.404, 7.482, 15.564], [5.934, 4.643, 5.907], [2.359, 10.478, 5.844], [3.961, 5.355, 7.678], [3.424, 9.337, 5.422], [2.252, 0.192, 7.476], [2.692, 1.472, 5.25], [4.458, 0.77, 8.685], [8.807, 7.499, 6.569], [10.143, 7.243, 7.432], [4.354, 6.725, 5.495], [0.15, 7.726, 10.084], [8.486, 3.609, 10.327], [6.566, 2.645, 12.846], [9.003, 0.622, 8.152], [7.481, 0.161, 7.723], [2.214, 7.86, 11.812], [4.04, 5.032, 23.342], [5.19, 3.281, 23.767], [8.545, 8.935, 19.713], [3.499, 7.496, 16.02], [6.682, 8.337, 16.305], [7.104, 2.851, 14.871], [10.44, 3.29, 23.771], [9.265, 3.243, 19.42], [6.807, 4.944, 18.206], [5.206, 7.249, 17.33], [2.748, 3.288, 23.718], [7.81, 9.119, 14.721], [5.511, 5.032, 21.953], [9.453, 0.196, 19.728], [9.54, 5.246, 17.926], [5.51, 8.534, 21.95], [10.437, 10.289, 23.766], [5.863, 10.478, 18.569], [7.995, 10.288, 23.716], [8.037, 8.538, 21.759], [5.512, 1.535, 21.948], [2.578, 7.635, 17.843], [2.746, 10.285, 23.713], [1.914, 10.26, 19.884], [3.475, 5.587, 15.66], [2.79, 1.54, 21.758], [7.303, 1.578, 18.256], [2.788, 8.539, 21.754], [4.064, 6.636, 19.937], [5.188, 10.284, 23.763], [5.185, 6.782, 23.766], [1.929, 3.263, 20.115], [2.619, 3.867, 16.107], [1.376, 10.29, 22.24], [2.332, 1.588, 19.059], [8.039, 5.036, 21.761], [10.436, 6.786, 23.767], [5.51, 0.4, 13.65], [7.994, 6.791, 23.716], [4.562, 9.243, 19.249], [6.629, 3.284, 22.241], [5.84, 3.09, 18.353], [1.379, 3.291, 22.242], [7.408, 8.973, 18.087], [4.341, 4.53, 18.586], [8.04, 1.54, 21.76], [2.828, 9.661, 15.891], [7.998, 3.288, 23.718], [2.662, 5.093, 19.616], [4.038, 8.533, 23.339], [9.289, 8.537, 23.344], [8.319, 5.209, 19.548], [6.625, 6.784, 22.242], [9.292, 5.036, 23.345], [2.744, 6.789, 23.709], [4.044, 1.534, 23.342], [1.488, 6.743, 20.054], [10.293, 3.478, 17.365], [6.627, 10.285, 22.241], [0.26, 8.539, 21.954], [5.216, 8.062, 14.835], [6.805, 3.248, 20.16], [6.778, 6.679, 20.068], [5.737, 2.629, 16.242], [9.292, 1.539, 23.345], [2.888, 8.456, 19.651], [0.262, 1.543, 21.954], [2.789, 5.034, 21.756], [1.374, 6.788, 22.238], [6.987, 10.315, 20.232], [1.594, 4.712, 17.854], [0.26, 5.038, 21.952], [5.636, 10.159, 16.597], [10.494, 8.97, 17.354], [8.374, 1.673, 19.802], [1.024, 9.191, 15.915], [0.411, 6.9, 17.9], [6.988, 4.866, 14.329], [0.18, 10.123, 14.549], [9.32, 7.096, 19.576], [7.756, 6.656, 16.235], [4.605, 1.568, 18.972], [5.978, 5.426, 12.349], [0.774, 3.603, 15.651], [8.447, 1.42, 14.94], [5.462, 6.217, 18.824], [7.7, 6.997, 12.632], [9.416, 5.935, 14.422], [8.982, 10.419, 14.192], [4.078, 4.613, 12.629], [4.146, 0.886, 15.596], [3.056, 2.149, 17.098], [0.662, 1.846, 18.068], [6.295, 8.83, 13.097]]}, "structure_after_r2SCAN": {"cell_angstrom": [10.5, 10.5, 29.0], "elements": "O O O O O Si Si Si Si O Si Si O O O O O O O O Si Si O O Si Si O O O O Si O O Si Si O O Si O O Si Si Si Si O Si O O O O O O Si Si O O O Si O O O O O Si O O O O O Si O O Hf O Hf Hf Hf Hf O O O O O O O O O O O Hf O O O O O O O O O O O O O O Hf Hf Hf O O O O O Hf Hf Hf O O O O O Hf Hf Hf Hf Hf Hf O Hf O Hf Hf O O O O O Hf Hf O O Hf O O O O O Ti Ti Gd O O O O O Gd O O Ti O O Ti O Gd O O Gd", "tags": "0110100111100100111001010110001111000011111110111000011100000000001110012211112111212112212221211212122112122121212112121221222211221111212221121111111111111111111111", "positions_angstrom": [[1.5, 6.109, 8.564], [10.48, 1.817, 11.43], [0.609, 9.89, 11.268], [9.453, 1.032, 5.237], [10.357, 7.78, 12.671], [4.208, 8.184, 6.242], [9.647, 2.476, 6.032], [9.374, 6.526, 12.941], [0.789, 8.311, 11.487], [3.934, 9.436, 10.61], [7.772, 4.745, 9.454], [3.072, 6.487, 8.431], [7.533, 4.379, 7.934], [9.853, 5.295, 11.934], [8.498, 3.562, 5.619], [2.8, 2.696, 7.556], [2.184, 1.598, 9.834], [0.8, 3.83, 10.149], [5.022, 7.484, 12.028], [9.347, 2.106, 7.595], [7.524, 4.675, 6.347], [9.907, 4.433, 10.618], [7.769, 8.031, 7.676], [2.055, 2.999, 12.254], [6.704, 9.218, 7.706], [0.072, 6.727, 8.865], [8.842, 3.903, 15.994], [3.265, 4.152, 5.472], [8.193, 6.123, 5.963], [9.105, 8.671, 5.436], [1.368, 2.489, 10.922], [4.341, 2.098, 11.993], [9.143, 0.406, 9.723], [5.78, 1.487, 12.364], [9.963, 10.041, 5.749], [0.976, 9.902, 5.229], [5.645, 8.907, 6.521], [2.952, 1.328, 8.421], [6.045, 0.548, 10.992], [3.617, 2.79, 14.448], [8.494, 5.406, 15.405], [3.775, 7.864, 11.096], [9.817, 0.366, 11.191], [3.538, 3.223, 12.885], [9.455, 5.559, 9.356], [2.338, 2.895, 6.0], [8.748, 10.442, 12.325], [3.671, 6.784, 9.888], [6.684, 5.464, 10.282], [3.351, 7.867, 7.595], [0.69, 3.065, 5.868], [9.98, 10.101, 7.371], [4.397, 5.188, 6.11], [5.086, 10.312, 9.884], [5.98, 9.18, 9.142], [1.745, 7.448, 15.631], [5.934, 4.643, 5.907], [2.359, 10.478, 5.844], [3.961, 5.355, 7.678], [3.424, 9.337, 5.422], [2.252, 0.192, 7.476], [2.692, 1.472, 5.25], [4.458, 0.77, 8.685], [8.807, 7.499, 6.569], [10.143, 7.243, 7.432], [4.354, 6.725, 5.495], [0.181, 7.726, 10.08], [8.56, 3.579, 10.294], [6.742, 2.715, 12.852], [9.003, 0.622, 8.152], [7.481, 0.161, 7.723], [2.299, 7.874, 11.78], [4.546, 5.049, 23.352], [5.696, 3.298, 23.777], [8.957, 8.911, 19.713], [3.846, 7.487, 16.062], [7.022, 8.33, 16.334], [7.427, 2.876, 14.884], [10.946, 3.307, 23.781], [9.712, 3.248, 19.461], [7.246, 4.933, 18.22], [5.586, 7.229, 17.325], [3.254, 3.305, 23.728], [8.081, 9.084, 14.71], [6.017, 5.049, 21.963], [9.904, 0.149, 19.728], [9.915, 5.23, 17.932], [6.016, 8.551, 21.961], [10.943, 10.306, 23.776], [6.319, 10.491, 18.576], [8.501, 10.305, 23.727], [8.543, 8.554, 21.769], [6.017, 1.552, 21.958], [3.011, 7.651, 17.887], [3.252, 10.302, 23.724], [2.41, 10.27, 19.906], [3.847, 5.588, 15.682], [3.296, 1.557, 21.769], [7.738, 1.596, 18.264], [3.294, 8.556, 21.764], [4.518, 6.65, 19.957], [5.694, 10.301, 23.774], [5.691, 6.799, 23.776], [2.403, 3.285, 20.148], [2.977, 3.886, 16.17], [1.882, 10.307, 22.251], [2.806, 1.608, 19.124], [8.545, 5.053, 21.772], [10.942, 6.804, 23.777], [5.706, 0.437, 13.601], [8.5, 6.808, 23.727], [5.039, 9.242, 19.255], [7.135, 3.301, 22.251], [6.281, 3.099, 18.386], [1.885, 3.308, 22.253], [7.81, 8.964, 18.08], [4.784, 4.527, 18.636], [8.546, 1.557, 21.77], [3.162, 9.628, 15.906], [8.504, 3.305, 23.728], [3.124, 5.107, 19.661], [4.544, 8.55, 23.35], [9.794, 8.554, 23.355], [8.741, 5.199, 19.578], [7.131, 6.801, 22.252], [9.798, 5.054, 23.356], [3.25, 6.806, 23.72], [4.55, 1.551, 23.352], [1.961, 6.756, 20.084], [10.71, 3.466, 17.452], [7.133, 10.302, 22.251], [0.766, 8.556, 21.965], [5.528, 8.055, 14.851], [7.255, 3.277, 20.17], [7.241, 6.693, 20.072], [6.114, 2.64, 16.266], [9.798, 1.556, 23.356], [3.371, 8.469, 19.691], [0.768, 1.56, 21.965], [3.295, 5.051, 21.767], [1.88, 6.805, 22.248], [7.454, 10.33, 20.231], [2.009, 4.707, 17.909], [0.766, 5.055, 21.963], [6.012, 10.152, 16.616], [10.836, 8.98, 17.384], [8.845, 1.639, 19.821], [1.341, 9.176, 15.926], [0.826, 6.89, 17.962], [7.251, 4.889, 14.404], [0.458, 10.05, 14.52], [9.748, 7.085, 19.615], [8.12, 6.671, 16.28], [5.055, 1.566, 18.978], [6.098, 5.406, 12.455], [1.134, 3.591, 15.725], [8.717, 1.404, 14.868], [5.904, 6.218, 18.837], [7.857, 6.987, 12.633], [9.668, 5.922, 14.394], [9.25, 10.369, 14.181], [4.121, 4.666, 12.597], [4.47, 0.878, 15.631], [3.472, 2.192, 17.137], [1.13, 1.864, 18.152], [6.505, 8.852, 13.081]]}, "run_times": ["melt and quench of 2 cells with the learned potential PET-MAD, 64 runs (166 atoms): 3,699 to 5,642 s each on 4 vCPUs (AMD EPYC).", "r²SCAN relaxation in VASP, 128 runs (166 atoms): 1,316 to 18,866 s each on 16 vCPUs (AMD EPYC, Intel Xeon).", "HSE06 single point in VASP, 4 runs (166 atoms): 1,279 to 2,992 s each on 16 vCPUs (AMD EPYC, Intel Xeon)."]}